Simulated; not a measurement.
{"formula": "KScGeS4", "space_group": "P2_1/m", "property": "electric field gradients and quadrupole couplings", "method": {"name": "r²SCAN+rVV10", "program": "dft", "known_error": "In our tests on 74 crystals, 83 quadrupole couplings of various elements lay typically 10% from the measured ones, and within 25% four times in five, though small ones can be far off."}, "notes": ["The gradients are for atoms at rest. Vzz is the tensor's principal value of largest size. A coupling is the size of eQVzz/h, for the isotope's tabulated quadrupole moment Q (Stone, IAEA, INDC(NDS)-0833, 2021). A site's number counts its element's sites in the structure's order.", "The remaining notes are on the crystal's structure and ground state.", "The gap in r²SCAN+rVV10 is typically 20 to 30% too narrow, by our tests."], "caution": "Some of these results are doubtful; see the notes after them.", "structure": {"cell": {"a": 6.223, "b": 6.593, "c": 8.496, "beta": 108.26}, "sites": [["K", "2e", 0.2566, 0.25, 0.4463], ["Sc", "2e", 0.2814, 0.25, 0.9499], ["Ge", "2e", 0.7343, 0.25, 0.8359], ["S", "2e", 0.9387, 0.25, 0.6705], ["S", "2e", 0.9689, 0.25, 0.0869], ["S", "4f", 0.4891, 0.5046, 0.7991]], "relaxed_in": "r²SCAN+rVV10", "starting_structure": "a calculated one from the Alexandria database"}, "values": {"sites": {"K": {"Vzz_1e21_V_per_m2": -0.93, "asymmetry": 0.87, "isotope": "39K", "quadrupole_coupling_size_MHz": 1.35, "highest_NQR_line_MHz": 0.757}, "Sc": {"Vzz_1e21_V_per_m2": -3.32, "asymmetry": 0.81, "Vzz_axis": "at 36° to its shortest bond (to S)", "isotope": "45Sc", "quadrupole_coupling_size_MHz": 17.6, "highest_NQR_line_MHz": 3.51}, "Ge": {"Vzz_1e21_V_per_m2": 3.41, "asymmetry": 0.55, "isotope": "73Ge", "quadrupole_coupling_size_MHz": 16.1, "highest_NQR_line_MHz": 2.63}, "S1": {"Vzz_1e21_V_per_m2": 13.9, "asymmetry": 0.39, "isotope": "33S", "quadrupole_coupling_size_MHz": 23.4, "highest_NQR_line_MHz": 12.0}, "S2": {"Vzz_1e21_V_per_m2": 12.3, "asymmetry": 0.28, "isotope": "33S", "quadrupole_coupling_size_MHz": 20.7, "highest_NQR_line_MHz": 10.5}, "S3": {"Vzz_1e21_V_per_m2": 11.6, "asymmetry": 0.1, "isotope": "33S", "quadrupole_coupling_size_MHz": 19.4, "highest_NQR_line_MHz": 9.73}}}, "ground_state": {"method": "r²SCAN+rVV10", "program": "dft", "energy_above_hull_meV_per_atom": 43, "magnetic_order": "none"}, "notes_on_the_results": {"notes": ["Where the asymmetry is near 1, Vzz's sign and axis say little."]}, "run_times": {"this_property": ["r²SCAN+rVV10 single point with electric field gradients (14 atoms, 120 k-points): 13 s on 16 vCPUs (Intel Xeon)."]}}